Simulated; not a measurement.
{"formula": "NH4AuI3", "space_group": "P-1", "property": "relaxed structure and formation energy", "method": {"name": "r²SCAN+rVV10", "program": "our DFT code", "known_error": "On molecular and organic crystals with hydrogen in our tests, none with a Hubbard U, it put 14 formation energies 0.1 eV per atom below their measured enthalpies, and made volumes 5% too small, on average. Its competing phases and elements may have used any of our builds. Put on one zero, their energies agreed within 0.13 meV per atom in nine of ten, but about one magnetic run in fifty ended in another state."}, "notes": ["The values with spin–orbit coupling rest on a further run, with no atom moved. All the others leave it out. In our tests on six compounds, our DFT code and VASP differed by 0.01 eV per atom on average in the coupling's effect on the formation energy.", "The hull is built from a list of measured and predicted phases of these elements, in the same method. Most of those were relaxed by a learned potential and then loosely by DFT, which in a few left the potential's cell as it was.", "In our tests the cohesive energies of 22 transition metals missed by 0.4 eV per atom on average, and a compound carries its elements' errors in proportion.", "The states at the Fermi level are averaged over about 0.1 eV.", "The formation energy leaves out zero-point energy, which matters with so much hydrogen, and in our tests those of compounds rich in N–H bonds lay 0.06 to 0.19 eV per atom below their measured enthalpies.", "A label such as H1 counts that element's sites, in the structure's order.", "Our list of phases has no other structure of this formula, so none was compared."], "caution": "Some of these results are doubtful; see the notes after them.", "structure": {"cell": {"a": 4.718, "b": 7.266, "c": 11.226, "alpha": 89.81, "beta": 89.9, "gamma": 87.06}, "sites": [["N", "2i", 0.1655, 0.5491, 0.2492], ["H", "2i", 0.0479, 0.5877, 0.1748], ["H", "2i", 0.0514, 0.5881, 0.3244], ["H", "2i", 0.2017, 0.4082, 0.2495], ["H", "2i", 0.3521, 0.6148, 0.2479], ["Au", "1a", 0, 0, 0], ["Au", "1b", 0, 0, 0.5], ["I", "2i", 0.0111, 0.058, 0.2517], ["I", "2i", 0.3295, 0.2822, 0.5246], ["I", "2i", 0.3297, 0.2812, 0.9756]], "relaxed_in": "r²SCAN+rVV10", "before_relaxation": {"source": "a calculated one from the Alexandria database", "space_group": "P1", "cell": {"a": 6.062, "b": 7.701, "c": 11.289, "alpha": 78.71, "beta": 84.65, "gamma": 77.65}, "sites": [["N", "1a", 0, 0, 0], ["N", "1a", 0.405, 0.0883, 0.4826], ["H", "1a", 0, 0.9628, 0.9162], ["H", "1a", 0.147, 0.933, 0.0429], ["H", "1a", 0.2601, 0.1535, 0.4372], ["H", "1a", 0.4016, 0.1302, 0.5651], ["H", "1a", 0.4098, 0.9497, 0.4972], ["H", "1a", 0.5477, 0.118, 0.43], ["H", "1a", 0.8598, 0.9664, 0.0533], ["H", "1a", 0.9933, 0.1385, 0.9884], ["Au", "1a", 0.1929, 0.5476, 0.741], ["Au", "1a", 0.7129, 0.5314, 0.2322], ["I", "1a", 0.0129, 0.4844, 0.969], ["I", "1a", 0.3708, 0.6111, 0.5127], ["I", "1a", 0.4492, 0.2141, 0.7771], ["I", "1a", 0.5094, 0.8657, 0.1722], ["I", "1a", 0.9044, 0.1977, 0.3056], ["I", "1a", 0.9382, 0.8826, 0.7063]]}}, "values": {"formation_energy_eV_per_atom": -0.339, "energy_above_hull_meV_per_atom": 8, "cohesive_energy_eV_per_atom": 2.82, "band_gap_eV": 0.0, "states_at_fermi_level_per_eV_per_atom": 0.07, "unenhanced_sommerfeld_coefficient_mJ_per_K2_per_mol_of_atoms": 0.17, "density_g_per_cm3": 5.15, "volume_Å3_per_atom": 21.35, "magnetic_order": "none", "formation_energy_with_spin_orbit_eV_per_atom": -0.329, "band_gap_with_spin_orbit_eV": 0.0, "states_at_fermi_level_with_spin_orbit_per_eV_per_atom": 0.07, "dimensions_of_bonding": 1, "is_polar": false, "nearest_neighbours_Å": {"N–H": 1.02, "H–I": 2.6, "Au–I": 2.64}, "neighbours": {"N": "4 H (1 at 1.02 and 3 at 1.03 Å)", "H1, H2 and H3": "1 N at 1.03 Å, facing 1 I at 2.60 to 2.74 Å (N–H···I 151 to 167°)", "H4": "1 N at 1.02 Å, facing 1 I at 3.04 Å (N–H···I 125°)", "Au1 and Au2": "4 I at 2.64 to 2.86 Å [AuI₄ square]", "I1": "1 H at 2.74 Å (bonded to another atom) and 2 Au at 2.82 and 2.86 Å (Au–I–Au 163°)", "I2 and I3": "1 H at 2.60 to 2.61 Å (bonded to another atom) and 1 Au at 2.64 to 2.65 Å"}, "lowest_mixture_of_other_formulas": [{"formula": "NH4I", "space_group": "P4/nmm", "share_of_atoms": 0.667, "formation_energy_eV_per_atom": -0.499, "structure_is_from": "the Materials Project"}, {"formula": "AuI3", "space_group": "P2_1/c", "share_of_atoms": 0.296, "formation_energy_eV_per_atom": -0.049, "structure_is_by_analogy": true}, {"formula": "Au", "share_of_atoms": 0.037}], "energy_above_that_mixture_meV_per_atom": 8}, "notes_on_the_results": {"notes": ["DFT reaches this structure both by itself and after a learned potential has taken the relaxation's first steps. No distortion of lower symmetry was looked for, except any that an order of spins or orbitals brings, so the crystal may be unstable against one.", "The crystal's structure is within 0.1 Å of space group P2_1/m.", "The crystal's relaxation began in space group P1 with 18 atoms in the primitive cell, and ended within 0.03 Å of the higher symmetry of space group P-1.", "Through its 4 I, each Au shares corners with 2 Au (Au–I–Au 163°). That count leaves out N.", "The strongest bonds, judged by their lengths, form chains and separate NH₄ groups, and the shortest contact between those is H–I at 2.60 Å. Between atoms other than H it is N–I at 3.61 Å.", "The formation energy is relative to N₂ molecules, H₂ molecules, fcc Au and solid I₂.", "No lower state came from starting with parallel or opposed spins.", "It has no gap, as the valence and conduction bands overlap, by at least 0.47 eV.", "With spin–orbit coupling it has no gap, as the valence and conduction bands overlap by at least 0.44 eV. Without it there is none, as they overlap by at least 0.47 eV. The two overlaps come from different k-points, so a change in them needn't all be the coupling's.", "Its bands, in r²SCAN+rVV10, touch or overlap only slightly, and that functional can close a real gap."]}, "run_times": {"relaxation_and_ground_state": ["The learned potential PET-MAD, first guess at the structure, which DFT may not use (18 atoms): 16 s on 4 vCPUs (AMD EPYC).", "Our DFT code, r²SCAN+rVV10 single point, 12 runs: from 4 s (18 atoms, 48 k-points, light settings) to 21 s (36 atoms, 24 k-points, spin-polarised, light settings) on 16 vCPUs, summing to 2.7 min.", "Our DFT code, r²SCAN+rVV10 relaxation, 6 runs (18 atoms): from 13 s (24 k-points, 5 steps) to 85 s (40 k-points, 21 steps) on 16 vCPUs, summing to 4.2 min.", "Our DFT code, r²SCAN+rVV10 single point with band energies, 3 runs (18 atoms, 120 k-points): from 8 s (bands at 15 k-points) to 25 s (bands at 74 k-points) on 16 vCPUs, summing to 49 s.", "Our DFT code, r²SCAN+rVV10 single point with density of states (18 atoms, 48 k-points, 384-point k-mesh for the density of states): 9 s on 16 vCPUs (AMD EPYC).", "Our DFT code, r²SCAN+rVV10+SOC single point with density of states (18 atoms, 48 k-points, 384-point k-mesh for the density of states): 91 s on 16 vCPUs (Intel Xeon).", "Our DFT code, r²SCAN+rVV10+SOC single point with band energies (18 atoms, 48 k-points, bands at 12 k-points): 29 s on 16 vCPUs (Intel Xeon).", "Together these used 2.6 vCPU-hours."]}}